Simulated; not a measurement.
{"formula": "MgTi", "space_group": "Cmme", "property": "Bader charges", "method": {"name": "r²SCAN, with Bader's analysis of the density", "program": "our DFT code", "known_error": "In our tests on over 100 crystals, our DFT code's and VASP's mean charges of an element differed by 0.01 e in the median, and by about 0.3 e at most, in perchlorates, where our DFT code's match a calculation with all the electrons."}, "notes": ["A Bader charge is not an oxidation state: in a salt it's usually smaller, and in an alloy it also counts how the atoms share the space.", "Our own script averages the atoms' charges, and gives any maximum of the density on a bond between two like atoms of a non-metal or metalloid to those atoms.", "Electrons between the atoms, as in an electride, count as an atom's unless the density has a maximum there."], "caution": "Some of these results are doubtful; see the notes after them.", "structure": {"cell": {"a": 4.03, "b": 4.128, "c": 9.349}, "sites": [["Mg", "4g", 0, 0.25, 0.1343], ["Ti", "4g", 0, 0.25, 0.6036]], "relaxed_in": "r²SCAN", "starting_structure": "a calculated one from the Alexandria database"}, "values": {"mean_charges_e": {"Mg": 0.78, "Ti": null}, "mean_basin_volumes_Å3": {"Mg": 13.2, "Ti": 24.8}, "electrons_outside_the_atoms_per_formula_unit": null}, "ground_state": {"method": "r²SCAN", "program": "our DFT code", "energy_above_hull_meV_per_atom": 28, "magnetic_order": "none"}, "notes_on_the_results": {"notes": ["The density has maxima away from the nuclei, whose 0.16 electrons per formula unit belong to no atom.", "Some are so faint that a small change of the density could remove them. Ti has −0.62 e with them and about −0.78 without, so its charge is not settled.", "The basins leave out 2% of the cell, where the density is under 0.001 electrons per bohr³ or belongs to no atom.", "The remaining notes are on the crystal's structure and ground state.", "Learned potentials relaxed some other structures of this formula and put them higher, and DFT didn't calculate them, so one may still be lower."]}, "run_times": {"this_property": ["Our DFT code, r²SCAN single point with Bader charges (4 atoms, 2,880 k-points): 2.3 min on 4 vCPUs (AMD EPYC)."]}}